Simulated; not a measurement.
{"series": "A molecule breaks one of a surface atom's bonds (the proton's relay: none; the surface: bare α-quartz SiO₂(0001), closed by siloxane bridges; the site: 1; the bond: to *O (a back bond); the atom's end groups: F₃; the atom's bonds to the solid: 1; the earlier steps: 3 × HF)", "what_changes": "the etchant", "about": "These values are gathered from the members' own records, and the series may have further members that aren't given here. A pair of members is compared in the methods that have both. The methods disagree on it if two put it in opposite orders, each by more than any stated margin, and it's otherwise too close to tell if one is within that margin. Signs are counted likewise. A percentage is null where the mean size is within the margin. Agreement between methods doesn't show that they're right.", "quantities": [{"quantity": "the barrier from the lowest earlier minimum on the surface to the saddle, in eV", "methods_and_checks": ["Plane-wave PAW DFT on slabs in VASP 6.6.1, with no zero-point terms. A learned potential proposed the structures, r²SCAN+rVV10 converged them, and any other method is a single point on those. Where 17 saddles from the same search were set against experiments, mostly for small molecules on silicon and metals, r²SCAN+rVV10's energy from the gas was off by 0.38 eV on average (70% of their mean size), and too low in 16. Against seven measured activation energies of eliminations from silanes, halodisilanes and germanes in the gas, r²SCAN+rVV10 with zero-point terms was off by 0.18 eV on average (8%), and missed our mark on the changes between like reactions (0.28 eV off, or about 100% of their mean size). On those molecules ωB97M-V (7%) and CCSD(T) (5%) met our marks. The highest step of one atom's removal didn't predict the measured activation energies of eight whole etches of Si and SiO₂, and missed our mark. Three of those, all by halogens or their atoms, had a stage for which no path to a stable product was found, and the other five were off by 0.8 eV on average (about 80%). These checks, and any counts of repeated searches, are from calculations in our DFT code, another code. The quickest 26 of 28 steps that were searched afresh in both codes had the same sort of outcome, though in one a search found only a part of the path. Their r²SCAN+rVV10 barriers and other energies differed by a mean 0.018 eV (under 2%), and by at most 0.05 eV but for two reaction energies (0.13 and 0.28 eV), whose searches probably found different products. The other 2 weren't compared. RPBE has no dispersion term, so can put a state that dispersion binds, as it does a large adsorbed molecule, far too high. The methods' agreement is therefore also counted without it. A value “on a cluster” is a hybrid's on the slab, corrected to the named method on a cluster that is cut from it, and so isn't independent of that hybrid's."], "members": [{"member": "Cl₂", "note": "Its own record lists a doubt.", "r²SCAN+rVV10": 2.74, "CCSD(T) on a cluster": 3.36, "HSE06-D3(BJ)": 3.05, "rev-vdW-DF2": 2.49, "RPBE": 2.63, "ωB97M-V on a cluster": 3.41}, {"member": "HCl", "note": "Its own record lists a doubt.", "r²SCAN+rVV10": 1.31, "CCSD(T) on a cluster": 1.64, "HSE06-D3(BJ)": 1.4, "rev-vdW-DF2": 1.25, "RPBE": 1.45, "ωB97M-V on a cluster": 1.49}, {"member": "HF", "note": "Its own record lists a doubt.", "r²SCAN+rVV10": 0.95, "CCSD(T) on a cluster": 1.16, "HSE06-D3(BJ)": 1.01, "rev-vdW-DF2": 0.88, "RPBE": 0.97, "ωB97M-V on a cluster": 1.06}, {"member": "H₂O", "note": "Its own record lists a doubt.", "r²SCAN+rVV10": 1.29, "CCSD(T) on a cluster": 1.51, "HSE06-D3(BJ)": 1.35, "rev-vdW-DF2": 1.26, "RPBE": 1.37, "ωB97M-V on a cluster": 1.39}], "agreement": {"margin": 0.03, "all methods but CCSD(T) on a cluster and RPBE and ωB97M-V on a cluster": {"on_each_member's_sign": {"agree": 4, "disagree": 0}, "on_each_pair's_order": {"agree": 5, "disagree": 0, "too_close_to_tell": 1}}, "all methods": {"on_each_member's_sign": {"agree": 4, "disagree": 0}, "on_each_pair's_order": {"agree": 5, "disagree": 0, "too_close_to_tell": 1}}, "HSE06-D3(BJ) against r²SCAN+rVV10": {"on_each_member's_sign": {"agree": 4, "disagree": 0}, "on_each_pair's_order": {"agree": 5, "disagree": 0, "too_close_to_tell": 1}, "mean_difference": 0.13, "mean_absolute_difference_as_percent_of_the_mean_size": 8.3, "mean_absolute_difference_in_changes_between_members_as_percent_of_their_mean_size": 14.5}, "rev-vdW-DF2 against r²SCAN+rVV10": {"on_each_member's_sign": {"agree": 4, "disagree": 0}, "on_each_pair's_order": {"agree": 5, "disagree": 0, "too_close_to_tell": 1}, "mean_difference": -0.103, "mean_absolute_difference_as_percent_of_the_mean_size": 6.5, "mean_absolute_difference_in_changes_between_members_as_percent_of_their_mean_size": 12.4}, "CCSD(T) on a cluster against r²SCAN+rVV10": {"on_each_member's_sign": {"agree": 4, "disagree": 0}, "on_each_pair's_order": {"agree": 5, "disagree": 0, "too_close_to_tell": 1}, "mean_difference": 0.345, "mean_absolute_difference_as_percent_of_the_mean_size": 21.9, "mean_absolute_difference_in_changes_between_members_as_percent_of_their_mean_size": 24.9}, "RPBE against r²SCAN+rVV10": {"on_each_member's_sign": {"agree": 4, "disagree": 0}, "on_each_pair's_order": {"agree": 5, "disagree": 0, "too_close_to_tell": 1}, "mean_difference": 0.0325, "mean_absolute_difference_as_percent_of_the_mean_size": 5.6, "mean_absolute_difference_in_changes_between_members_as_percent_of_their_mean_size": 15.0}, "ωB97M-V on a cluster against r²SCAN+rVV10": {"on_each_member's_sign": {"agree": 4, "disagree": 0}, "on_each_pair's_order": {"agree": 5, "disagree": 0, "too_close_to_tell": 1}, "mean_difference": 0.265, "mean_absolute_difference_as_percent_of_the_mean_size": 16.9, "mean_absolute_difference_in_changes_between_members_as_percent_of_their_mean_size": 33.0}}}, {"quantity": "the largest rise on the whole way from the reactants to the products, any desorption included, in eV", "methods_and_checks": ["Plane-wave PAW DFT on slabs in VASP 6.6.1, with no zero-point terms. A learned potential proposed the structures, r²SCAN+rVV10 converged them, and any other method is a single point on those. Where 17 saddles from the same search were set against experiments, mostly for small molecules on silicon and metals, r²SCAN+rVV10's energy from the gas was off by 0.38 eV on average (70% of their mean size), and too low in 16. Against seven measured activation energies of eliminations from silanes, halodisilanes and germanes in the gas, r²SCAN+rVV10 with zero-point terms was off by 0.18 eV on average (8%), and missed our mark on the changes between like reactions (0.28 eV off, or about 100% of their mean size). On those molecules ωB97M-V (7%) and CCSD(T) (5%) met our marks. The highest step of one atom's removal didn't predict the measured activation energies of eight whole etches of Si and SiO₂, and missed our mark. Three of those, all by halogens or their atoms, had a stage for which no path to a stable product was found, and the other five were off by 0.8 eV on average (about 80%). These checks, and any counts of repeated searches, are from calculations in our DFT code, another code. The quickest 26 of 28 steps that were searched afresh in both codes had the same sort of outcome, though in one a search found only a part of the path. Their r²SCAN+rVV10 barriers and other energies differed by a mean 0.018 eV (under 2%), and by at most 0.05 eV but for two reaction energies (0.13 and 0.28 eV), whose searches probably found different products. The other 2 weren't compared. RPBE has no dispersion term, so can put a state that dispersion binds, as it does a large adsorbed molecule, far too high. The methods' agreement is therefore also counted without it. A value “on a cluster” is a hybrid's on the slab, corrected to the named method on a cluster that is cut from it, and so isn't independent of that hybrid's."], "members": [{"member": "Cl₂", "note": "Its own record lists a doubt.", "r²SCAN+rVV10": 2.74, "CCSD(T) on a cluster": 3.36, "HSE06-D3(BJ)": 3.05, "rev-vdW-DF2": 2.49, "RPBE": 2.71, "ωB97M-V on a cluster": 3.41}, {"member": "HCl", "note": "Its own record lists a doubt.", "r²SCAN+rVV10": 1.31, "CCSD(T) on a cluster": 1.64, "HSE06-D3(BJ)": 1.4, "rev-vdW-DF2": 1.25, "RPBE": 1.51, "ωB97M-V on a cluster": 1.49}, {"member": "HF", "note": "Its own record lists a doubt.", "r²SCAN+rVV10": 0.95, "CCSD(T) on a cluster": 1.16, "HSE06-D3(BJ)": 1.01, "rev-vdW-DF2": 0.88, "RPBE": 1.07, "ωB97M-V on a cluster": 1.06}, {"member": "H₂O", "note": "Its own record lists a doubt.", "r²SCAN+rVV10": 1.29, "CCSD(T) on a cluster": 1.51, "HSE06-D3(BJ)": 1.35, "rev-vdW-DF2": 1.26, "RPBE": 1.37, "ωB97M-V on a cluster": 1.39}], "agreement": {"margin": 0.03, "all methods but CCSD(T) on a cluster and RPBE and ωB97M-V on a cluster": {"on_each_member's_sign": {"agree": 4, "disagree": 0}, "on_each_pair's_order": {"agree": 5, "disagree": 0, "too_close_to_tell": 1}}, "all methods": {"on_each_member's_sign": {"agree": 4, "disagree": 0}, "on_each_pair's_order": {"agree": 5, "disagree": 0, "too_close_to_tell": 1}}, "HSE06-D3(BJ) against r²SCAN+rVV10": {"on_each_member's_sign": {"agree": 4, "disagree": 0}, "on_each_pair's_order": {"agree": 5, "disagree": 0, "too_close_to_tell": 1}, "mean_difference": 0.13, "mean_absolute_difference_as_percent_of_the_mean_size": 8.3, "mean_absolute_difference_in_changes_between_members_as_percent_of_their_mean_size": 14.5}, "rev-vdW-DF2 against r²SCAN+rVV10": {"on_each_member's_sign": {"agree": 4, "disagree": 0}, "on_each_pair's_order": {"agree": 5, "disagree": 0, "too_close_to_tell": 1}, "mean_difference": -0.103, "mean_absolute_difference_as_percent_of_the_mean_size": 6.5, "mean_absolute_difference_in_changes_between_members_as_percent_of_their_mean_size": 12.4}, "CCSD(T) on a cluster against r²SCAN+rVV10": {"on_each_member's_sign": {"agree": 4, "disagree": 0}, "on_each_pair's_order": {"agree": 5, "disagree": 0, "too_close_to_tell": 1}, "mean_difference": 0.345, "mean_absolute_difference_as_percent_of_the_mean_size": 21.9, "mean_absolute_difference_in_changes_between_members_as_percent_of_their_mean_size": 24.9}, "RPBE against r²SCAN+rVV10": {"on_each_member's_sign": {"agree": 4, "disagree": 0}, "on_each_pair's_order": {"agree": 5, "disagree": 0, "too_close_to_tell": 1}, "mean_difference": 0.0925, "mean_absolute_difference_as_percent_of_the_mean_size": 6.8, "mean_absolute_difference_in_changes_between_members_as_percent_of_their_mean_size": 13.5}, "ωB97M-V on a cluster against r²SCAN+rVV10": {"on_each_member's_sign": {"agree": 4, "disagree": 0}, "on_each_pair's_order": {"agree": 5, "disagree": 0, "too_close_to_tell": 1}, "mean_difference": 0.265, "mean_absolute_difference_as_percent_of_the_mean_size": 16.9, "mean_absolute_difference_in_changes_between_members_as_percent_of_their_mean_size": 33.0}}}, {"quantity": "the saddle's energy from the gas, in eV", "methods_and_checks": ["Plane-wave PAW DFT on slabs in VASP 6.6.1, with no zero-point terms. A learned potential proposed the structures, r²SCAN+rVV10 converged them, and any other method is a single point on those. Where 17 saddles from the same search were set against experiments, mostly for small molecules on silicon and metals, r²SCAN+rVV10's energy from the gas was off by 0.38 eV on average (70% of their mean size), and too low in 16. Against seven measured activation energies of eliminations from silanes, halodisilanes and germanes in the gas, r²SCAN+rVV10 with zero-point terms was off by 0.18 eV on average (8%), and missed our mark on the changes between like reactions (0.28 eV off, or about 100% of their mean size). On those molecules ωB97M-V (7%) and CCSD(T) (5%) met our marks. The highest step of one atom's removal didn't predict the measured activation energies of eight whole etches of Si and SiO₂, and missed our mark. Three of those, all by halogens or their atoms, had a stage for which no path to a stable product was found, and the other five were off by 0.8 eV on average (about 80%). These checks, and any counts of repeated searches, are from calculations in our DFT code, another code. The quickest 26 of 28 steps that were searched afresh in both codes had the same sort of outcome, though in one a search found only a part of the path. Their r²SCAN+rVV10 barriers and other energies differed by a mean 0.018 eV (under 2%), and by at most 0.05 eV but for two reaction energies (0.13 and 0.28 eV), whose searches probably found different products. The other 2 weren't compared. RPBE has no dispersion term, so can put a state that dispersion binds, as it does a large adsorbed molecule, far too high. The methods' agreement is therefore also counted without it. A value “on a cluster” is a hybrid's on the slab, corrected to the named method on a cluster that is cut from it, and so isn't independent of that hybrid's."], "members": [{"member": "Cl₂", "note": "Its own record lists a doubt.", "r²SCAN+rVV10": 2.51, "CCSD(T) on a cluster": 3.14, "HSE06-D3(BJ)": 2.81, "rev-vdW-DF2": 2.27, "RPBE": 2.71, "ωB97M-V on a cluster": 3.17}, {"member": "HCl", "note": "Its own record lists a doubt.", "r²SCAN+rVV10": 1.08, "CCSD(T) on a cluster": 1.4, "HSE06-D3(BJ)": 1.14, "rev-vdW-DF2": 1.03, "RPBE": 1.51, "ωB97M-V on a cluster": 1.25}, {"member": "HF", "note": "Its own record lists a doubt.", "r²SCAN+rVV10": 0.64, "CCSD(T) on a cluster": 0.95, "HSE06-D3(BJ)": 0.8, "rev-vdW-DF2": 0.66, "RPBE": 1.07, "ωB97M-V on a cluster": 0.81}, {"member": "H₂O", "note": "Its own record lists a doubt.", "r²SCAN+rVV10": 0.66, "CCSD(T) on a cluster": 0.96, "HSE06-D3(BJ)": 0.78, "rev-vdW-DF2": 0.67, "RPBE": 1.14, "ωB97M-V on a cluster": 0.82}], "agreement": {"margin": 0.03, "all methods but CCSD(T) on a cluster and RPBE and ωB97M-V on a cluster": {"on_each_member's_sign": {"agree": 4, "disagree": 0}, "on_each_pair's_order": {"agree": 5, "disagree": 0, "too_close_to_tell": 1}}, "all methods": {"on_each_member's_sign": {"agree": 4, "disagree": 0}, "on_each_pair's_order": {"agree": 5, "disagree": 0, "too_close_to_tell": 1}}, "HSE06-D3(BJ) against r²SCAN+rVV10": {"on_each_member's_sign": {"agree": 4, "disagree": 0}, "on_each_pair's_order": {"agree": 5, "disagree": 0, "too_close_to_tell": 1}, "mean_difference": 0.16, "mean_absolute_difference_as_percent_of_the_mean_size": 13.1, "mean_absolute_difference_in_changes_between_members_as_percent_of_their_mean_size": 12.6}, "rev-vdW-DF2 against r²SCAN+rVV10": {"on_each_member's_sign": {"agree": 4, "disagree": 0}, "on_each_pair's_order": {"agree": 5, "disagree": 0, "too_close_to_tell": 1}, "mean_difference": -0.065, "mean_absolute_difference_as_percent_of_the_mean_size": 6.5, "mean_absolute_difference_in_changes_between_members_as_percent_of_their_mean_size": 13.9}, "CCSD(T) on a cluster against r²SCAN+rVV10": {"on_each_member's_sign": {"agree": 4, "disagree": 0}, "on_each_pair's_order": {"agree": 5, "disagree": 0, "too_close_to_tell": 1}, "mean_difference": 0.39, "mean_absolute_difference_as_percent_of_the_mean_size": 31.9, "mean_absolute_difference_in_changes_between_members_as_percent_of_their_mean_size": 16.6}, "RPBE against r²SCAN+rVV10": {"on_each_member's_sign": {"agree": 4, "disagree": 0}, "on_each_pair's_order": {"agree": 5, "disagree": 0, "too_close_to_tell": 1}, "mean_difference": 0.385, "mean_absolute_difference_as_percent_of_the_mean_size": 31.5, "mean_absolute_difference_in_changes_between_members_as_percent_of_their_mean_size": 13.9}, "ωB97M-V on a cluster against r²SCAN+rVV10": {"on_each_member's_sign": {"agree": 4, "disagree": 0}, "on_each_pair's_order": {"agree": 5, "disagree": 0, "too_close_to_tell": 1}, "mean_difference": 0.29, "mean_absolute_difference_as_percent_of_the_mean_size": 23.7, "mean_absolute_difference_in_changes_between_members_as_percent_of_their_mean_size": 24.9}}}, {"quantity": "the adsorption energy, in eV", "methods_and_checks": ["Plane-wave PAW DFT on slabs in VASP 6.6.1, with no zero-point terms. A learned potential proposed the structures, r²SCAN+rVV10 converged them, and any other method is a single point on those. Where 17 saddles from the same search were set against experiments, mostly for small molecules on silicon and metals, r²SCAN+rVV10's energy from the gas was off by 0.38 eV on average (70% of their mean size), and too low in 16. Against seven measured activation energies of eliminations from silanes, halodisilanes and germanes in the gas, r²SCAN+rVV10 with zero-point terms was off by 0.18 eV on average (8%), and missed our mark on the changes between like reactions (0.28 eV off, or about 100% of their mean size). On those molecules ωB97M-V (7%) and CCSD(T) (5%) met our marks. The highest step of one atom's removal didn't predict the measured activation energies of eight whole etches of Si and SiO₂, and missed our mark. Three of those, all by halogens or their atoms, had a stage for which no path to a stable product was found, and the other five were off by 0.8 eV on average (about 80%). These checks, and any counts of repeated searches, are from calculations in our DFT code, another code. The quickest 26 of 28 steps that were searched afresh in both codes had the same sort of outcome, though in one a search found only a part of the path. Their r²SCAN+rVV10 barriers and other energies differed by a mean 0.018 eV (under 2%), and by at most 0.05 eV but for two reaction energies (0.13 and 0.28 eV), whose searches probably found different products. The other 2 weren't compared. RPBE has no dispersion term, so can put a state that dispersion binds, as it does a large adsorbed molecule, far too high. The methods' agreement is therefore also counted without it. A value “on a cluster” is a hybrid's on the slab, corrected to the named method on a cluster that is cut from it, and so isn't independent of that hybrid's."], "members": [{"member": "Cl₂", "note": "Its own record lists a doubt.", "r²SCAN+rVV10": -0.23, "CCSD(T) on a cluster": -0.23, "HSE06-D3(BJ)": -0.25, "rev-vdW-DF2": -0.21, "RPBE": 0.08, "ωB97M-V on a cluster": -0.24}, {"member": "HCl", "note": "Its own record lists a doubt.", "r²SCAN+rVV10": -0.23, "CCSD(T) on a cluster": -0.23, "HSE06-D3(BJ)": -0.26, "rev-vdW-DF2": -0.22, "RPBE": 0.05, "ωB97M-V on a cluster": -0.24}, {"member": "HF", "note": "Its own record lists a doubt.", "r²SCAN+rVV10": -0.31, "CCSD(T) on a cluster": -0.2, "HSE06-D3(BJ)": -0.21, "rev-vdW-DF2": -0.23, "RPBE": 0.09, "ωB97M-V on a cluster": -0.25}, {"member": "H₂O", "note": "Its own record lists a doubt.", "r²SCAN+rVV10": -0.63, "CCSD(T) on a cluster": -0.55, "HSE06-D3(BJ)": -0.57, "rev-vdW-DF2": -0.59, "RPBE": -0.23, "ωB97M-V on a cluster": -0.57}], "agreement": {"margin": 0.03, "all methods but CCSD(T) on a cluster and RPBE and ωB97M-V on a cluster": {"on_each_member's_sign": {"agree": 4, "disagree": 0}, "on_each_pair's_order": {"agree": 3, "disagree": 2, "too_close_to_tell": 1}}, "all methods": {"on_each_member's_sign": {"agree": 1, "disagree": 3}, "on_each_pair's_order": {"agree": 3, "disagree": 2, "too_close_to_tell": 1}}, "HSE06-D3(BJ) against r²SCAN+rVV10": {"on_each_member's_sign": {"agree": 4, "disagree": 0}, "on_each_pair's_order": {"agree": 3, "disagree": 2, "too_close_to_tell": 1}, "mean_difference": 0.0275, "mean_absolute_difference_as_percent_of_the_mean_size": 15.0, "mean_absolute_difference_in_changes_between_members_as_percent_of_their_mean_size": 36.7}, "rev-vdW-DF2 against r²SCAN+rVV10": {"on_each_member's_sign": {"agree": 4, "disagree": 0}, "on_each_pair's_order": {"agree": 3, "disagree": 0, "too_close_to_tell": 3}, "mean_difference": 0.0375, "mean_absolute_difference_as_percent_of_the_mean_size": 10.7, "mean_absolute_difference_in_changes_between_members_as_percent_of_their_mean_size": 18.0}, "CCSD(T) on a cluster against r²SCAN+rVV10": {"on_each_member's_sign": {"agree": 4, "disagree": 0}, "on_each_pair's_order": {"agree": 3, "disagree": 0, "too_close_to_tell": 3}, "mean_difference": 0.0475, "mean_absolute_difference_as_percent_of_the_mean_size": 13.6, "mean_absolute_difference_in_changes_between_members_as_percent_of_their_mean_size": 32.0}, "RPBE against r²SCAN+rVV10": {"on_each_member's_sign": {"agree": 1, "disagree": 3}, "on_each_pair's_order": {"agree": 3, "disagree": 1, "too_close_to_tell": 2}, "mean_difference": 0.348, "mean_absolute_difference_as_percent_of_the_mean_size": 99.3, "mean_absolute_difference_in_changes_between_members_as_percent_of_their_mean_size": 35.2}, "ωB97M-V on a cluster against r²SCAN+rVV10": {"on_each_member's_sign": {"agree": 4, "disagree": 0}, "on_each_pair's_order": {"agree": 3, "disagree": 0, "too_close_to_tell": 3}, "mean_difference": 0.025, "mean_absolute_difference_as_percent_of_the_mean_size": 10.0, "mean_absolute_difference_in_changes_between_members_as_percent_of_their_mean_size": 21.9}}}, {"quantity": "the reaction energy, in eV", "methods_and_checks": ["Plane-wave PAW DFT on slabs in VASP 6.6.1, with no zero-point terms. A learned potential proposed the structures, r²SCAN+rVV10 converged them, and any other method is a single point on those. Where 17 saddles from the same search were set against experiments, mostly for small molecules on silicon and metals, r²SCAN+rVV10's energy from the gas was off by 0.38 eV on average (70% of their mean size), and too low in 16. Against seven measured activation energies of eliminations from silanes, halodisilanes and germanes in the gas, r²SCAN+rVV10 with zero-point terms was off by 0.18 eV on average (8%), and missed our mark on the changes between like reactions (0.28 eV off, or about 100% of their mean size). On those molecules ωB97M-V (7%) and CCSD(T) (5%) met our marks. The highest step of one atom's removal didn't predict the measured activation energies of eight whole etches of Si and SiO₂, and missed our mark. Three of those, all by halogens or their atoms, had a stage for which no path to a stable product was found, and the other five were off by 0.8 eV on average (about 80%). These checks, and any counts of repeated searches, are from calculations in our DFT code, another code. The quickest 26 of 28 steps that were searched afresh in both codes had the same sort of outcome, though in one a search found only a part of the path. Their r²SCAN+rVV10 barriers and other energies differed by a mean 0.018 eV (under 2%), and by at most 0.05 eV but for two reaction energies (0.13 and 0.28 eV), whose searches probably found different products. The other 2 weren't compared. RPBE has no dispersion term, so can put a state that dispersion binds, as it does a large adsorbed molecule, far too high. The methods' agreement is therefore also counted without it. A value “on a cluster” is a hybrid's on the slab, corrected to the named method on a cluster that is cut from it, and so isn't independent of that hybrid's."], "members": [{"member": "Cl₂", "note": "Its own record lists a doubt.", "r²SCAN+rVV10": 1.34, "CCSD(T) on a cluster": 1.46, "HSE06-D3(BJ)": 1.39, "rev-vdW-DF2": 1.24, "RPBE": 1.08, "ωB97M-V on a cluster": 1.4}, {"member": "HCl", "note": "Its own record lists a doubt. It's to the lowest product found. The path's own is +0.34 eV in r²SCAN+rVV10.", "r²SCAN+rVV10": 0.27, "HSE06-D3(BJ)": 0.26, "rev-vdW-DF2": 0.18, "RPBE": -0.11}, {"member": "HF", "note": "Its own record lists a doubt. It's to the lowest product found. The path's own is -0.21 eV in r²SCAN+rVV10.", "r²SCAN+rVV10": -0.28, "HSE06-D3(BJ)": -0.22, "rev-vdW-DF2": -0.31, "RPBE": -0.59}, {"member": "H₂O", "note": "Its own record lists a doubt. It's to the lowest product found. The path's own is +0.14 eV in r²SCAN+rVV10.", "r²SCAN+rVV10": 0.07, "HSE06-D3(BJ)": 0.09, "rev-vdW-DF2": 0.02, "RPBE": -0.23}], "agreement": {"margin": 0.03, "all methods but CCSD(T) on a cluster and RPBE and ωB97M-V on a cluster": {"on_each_member's_sign": {"agree": 3, "disagree": 0, "too_close_to_tell": 1}, "on_each_pair's_order": {"agree": 6, "disagree": 0}}, "all methods": {"on_each_member's_sign": {"agree": 2, "disagree": 2}, "on_each_pair's_order": {"agree": 6, "disagree": 0}}, "HSE06-D3(BJ) against r²SCAN+rVV10": {"on_each_member's_sign": {"agree": 4, "disagree": 0}, "on_each_pair's_order": {"agree": 6, "disagree": 0}, "mean_difference": 0.03, "mean_absolute_difference_as_percent_of_the_mean_size": 7.1, "mean_absolute_difference_in_changes_between_members_as_percent_of_their_mean_size": 4.7}, "rev-vdW-DF2 against r²SCAN+rVV10": {"on_each_member's_sign": {"agree": 3, "disagree": 0, "too_close_to_tell": 1}, "on_each_pair's_order": {"agree": 6, "disagree": 0}, "mean_difference": -0.0675, "mean_absolute_difference_as_percent_of_the_mean_size": 13.8, "mean_absolute_difference_in_changes_between_members_as_percent_of_their_mean_size": 4.9}, "RPBE against r²SCAN+rVV10": {"on_each_member's_sign": {"agree": 2, "disagree": 2}, "on_each_pair's_order": {"agree": 6, "disagree": 0}, "mean_difference": -0.312, "mean_absolute_difference_as_percent_of_the_mean_size": 63.8, "mean_absolute_difference_in_changes_between_members_as_percent_of_their_mean_size": 7.3}}}]}